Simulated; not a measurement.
{"formula": "La6Ir3Ga", "space_group": "P2_1/m", "property": "plasma frequency and Fermi velocity", "method": {"name": "r²SCAN", "program": "The DFT code and BoltzTraP2 26.3.1", "known_error": "In our tests on 28 metals, its plasma frequencies missed the measured ones by 13% in the median and were mostly too high, most of all in the magnets Fe and FeSn, at 1.7 and 2.6 times the measured."}, "notes": ["BoltzTraP2 interpolated the bands from 1909 irreducible k-points. The sums over the Fermi surface are at 300 K, without spin–orbit coupling. The plasma frequency is Drude's, unscreened. All electrons are taken to have one mean free path λ, which isn't calculated. Correlations that make electrons heavier are left out."], "values": {"plasma_frequency_eV": 1.53, "rms_fermi_velocity_1e5_m_per_s": 2.17, "resistivity_times_mean_free_path_1e-16_ohm_m2": 50.1, "lowest_plasma_frequency_eV": 1.32, "highest_plasma_frequency_eV": 1.87, "resistivity_times_mean_free_path_along_best_axis_1e-16_ohm_m2": 34.6, "resistivity_times_mean_free_path_along_worst_axis_1e-16_ohm_m2": 65.9}, "structure": {"cell": {"a": 12.019, "b": 4.241, "c": 12.396, "beta": 108.4}, "sites": [["La", "2e", 0.0376, 0.25, 0.3946], ["La", "2e", 0.1039, 0.25, 0.9421], ["La", "2e", 0.3692, 0.25, 0.5359], ["La", "2e", 0.5773, 0.25, 0.9112], ["La", "2e", 0.7103, 0.25, 0.2397], ["La", "2e", 0.7805, 0.25, 0.7394], ["Ir", "2e", 0.0524, 0.25, 0.1649], ["Ir", "2e", 0.341, 0.25, 0.9168], ["Ir", "2e", 0.8104, 0.25, 0.503], ["Ga", "2e", 0.4518, 0.25, 0.3014]], "relaxed_in": "r²SCAN", "starting_structure": "a calculated one from the Alexandria database"}, "ground_state": {"method": "r²SCAN", "program": "dft", "energy_above_hull_meV_per_atom": 25, "magnetic_order": "none"}, "notes_on_the_results": {"notes": ["The plasma frequency is 1.87 eV along b, 1.36 at 13° from [10−1] and 1.32 at 15° from [101], with a root mean square of 1.53. On their own k-mesh, these sums have 0.57 states per eV and atom at the Fermi level.", "The resistivity times λ is 34.6 × 10⁻¹⁶ Ω m² along b, 63.3 along c and 65.9 normal to the bc plane, with a harmonic mean of 50.1."]}, "run_times": {"this_property": ["r²SCAN single point with band energies, 11 runs (20 atoms, 84 k-points): from 45 s (bands at 39 k-points) to 3.5 min (bands at 738 k-points) on 16 vCPUs (Intel Xeon), summing to 26 min.", "BoltzTraP2, band interpolation and Boltzmann transport, 5 runs (20 atoms): from 3 s (9 bands, 39 irreducible k-points) to 17 s (11 bands, 1,909 irreducible k-points) on 4 vCPUs (AMD EPYC), summing to 32 s.", "Together these used 6.8 vCPU-hours."]}}